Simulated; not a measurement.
{"step": "Si2Cl6* → SiCl2SiCl3* + Cl*", "covered_by": "Si*, 18 in the cell, or 11.8 a nm²", "face": "TaSi₂(10-12)", "about": "Part of a network of reactions for the thermal atomic layer deposition of TaSi2 on itself. The slab was cut from the crystal at rev-vdW-DF2's lattice (a = 4.800, c = 6.586 Å), and is 7.6 Å thick, with its lowest 52% of atoms held and Si outermost. In rev-vdW-DF2 it had the lowest surface energy of 24 endings of 6 low-index faces that aren't polar, each in its smallest cell, at chemical potentials midway between those of the film's equilibria with its two neighbouring solids. In rev-vdW-DF2's tests of this slab with Cl, CO and an adatom, a finer k-mesh than the energies' moved an energy of adsorption by up to 0.009 eV (0.6%), a wider cell (where the site was the same) by 0.01 eV (0.7%), and more held layers by 0.06 eV (3.8%), where the percentages are of those energies' mean size.", "method": "Plane-wave PAW DFT in our DFT code. rev-vdW-DF2 made the structures and vibrations, from starts that learned potentials proposed, and r²SCAN+rVV10, optB88-vdW and RPBE are single points on those structures. optB88-vdW is close kin to rev-vdW-DF2, so their agreement shows little. RPBE has no dispersion, so it binds large fragments too weakly, to the slab and to each other. A star marks what is adsorbed. Energies are electronic, with no zero-point energy unless they say so. PET-MAD ran with D3 dispersion. The slab is Ta27Si60, with its lowest 45 atoms held, in a cell of 1.53 nm² by 30 Å, with a dipole correction. Its k-mesh is 2×2 shifted for structures and 3×3 shifted for energies, which are extrapolated from a Gaussian smearing of 0.2 eV. Each energy had a search for lower electronic states. rev-vdW-DF2's also tested for a magnet, and the other methods have spin only where it found one. In a bond or a structure the slab's atoms are marked (s) and the layer's (l), and z is from the slab's highest atom under the layer alone. Atoms count as bonded within 1.22 times the sum of their covalent radii plus 0.1 Å, and hollows of different stacking aren't told apart. Wavenumbers are with the slab held still, so by the reduced mass the stretch of a bond to one of its atoms is too low, by up to about half where that atom is much the lighter. The layer is held still too, so the stretch of a heavy atom's bond to one of its light atoms can be several times too low. The layer serves as the surface. Its atoms stay near their places in the lowest arrangement found in which all touch the slab, and none of the slab's moves by over about 1.8 Å. Each energy is taken against that layer alone. Whatever the equation names is added to the whole layer. Whether such a layer would form, or last at a process's temperature, isn't tested here. Each reactant and product is at its lowest found, in a cell of its own with the whole layer. But Si2Cl6* was sought by landing the free molecule, so a lower form may lie behind a barrier. A path may pass through such a form, and the values still count from the given one.", "the_layer_alone_in_rev-vdW-DF2": {"copies_by_their_bonds": {"Si to 1 Si and 1 Ta": 5, "Si to 3 Si and 1 Ta": 4, "Si to 2 Si and 2 Ta": 4, "Si to 1 Si": 2, "Si to 4 Si and 2 Ta": 1, "Si to 1 Si and 2 Ta": 1, "no bond to the slab": 1}, "contacts_of_bonding_length_between_copies": {"Si–Si": 20}, "it_rebuilds_the_face": "It moves atoms of the slab by up to about 1.6 Å."}, "search": "The learned potential PET-MAD began 18 scans and 40 guesses with the bonds half made, and refined the lowest. DFT tried 4 of its lowest paths, and a lower one may exist. Moves between sites are taken to be faster than the step.", "known_errors": ["Against 15 barriers of small molecules on Ru, Rh, Ir and NiAl, derived from measurements (three are those of functionals that match molecular beams, one of them RPBE), the mean absolute error was 0.41 eV (46% of the mean size) in rev-vdW-DF2, 0.50 (55%) in r²SCAN+rVV10, 0.35 (39%) in optB88-vdW and 0.16 (18%) in RPBE. On average rev-vdW-DF2 put the 7 from the gas 0.56 eV (77%) too low, the 5 splittings on the surface 0.29 eV (31%) too low and the 3 recombinations 0.28 eV (22%) too high. In rev-vdW-DF2, 29 differences between them of over 0.2 eV (0.87 on average) were 58% off, and 86% had the right sign. So rev-vdW-DF2 missed our pass mark (0.2 eV and 25%, with differences under 50% off and 85% right in sign). RPBE met it. Trends between faces are barely tested. No measured case had a halogen, a precursor or a large ligand, or was on Mo or a silicide.", "That check is of clean faces. Among spectators only two values were checked, water's binding among O on Ru and CO's barrier to burning among O on Rh (with 0.44 of a layer, against the measured 0.5), and the mean absolute error was 0.18 eV (20% of the mean size) in rev-vdW-DF2, 0.33 (37%) in r²SCAN+rVV10, 0.18 (21%) in optB88-vdW and 0.27 (30%) in RPBE. These are too few for a pass.", "A lower arrangement may exist. A fragment that is no step's reactant has seldom had such a start.", "Of 161 random states and tops on covered faces, a search twice as long from another seed found one lower by over 0.1 eV for 29 (18%), by 1.12 eV at most, and only a higher one for 25. It found one for 1 of the 2 that had none.", "In 14 random cases with no spin in the narrower cells, VASP's r²SCAN+rVV10 gave the saddles' heights over their two ends within 0.008 eV of this program's on average (1.0% of their mean size), and 0.04 eV at worst."], "outcome": "The top is a saddle that was converged on DFT's forces, with a negative curvature along its mode. DFT relaxations from its two sides gave the structures before and after it. Those could stop at 0.05 eV/Å, so either may be a shelf and no true minimum.", "top_above_the_reactants_eV": {"covered": {"rev-vdW-DF2": 0.64, "r²SCAN+rVV10": 0.77, "optB88-vdW": 0.7, "RPBE": 1.06, "range": "0.42 eV, 53% of their mean size (0.13 eV without RPBE)"}, "clean": {"rev-vdW-DF2": 0.31, "r²SCAN+rVV10": 0.42, "optB88-vdW": 0.36, "RPBE": 0.74}}, "top_above_the_free_molecule_eV": {"covered": {"rev-vdW-DF2": -0.04, "r²SCAN+rVV10": 0.1, "optB88-vdW": -0.17, "RPBE": 1.57, "range": "1.74 eV, 370% of their mean size (0.27 eV without RPBE)", "signs": "differ"}, "clean": {"rev-vdW-DF2": -0.21, "r²SCAN+rVV10": -0.12, "optB88-vdW": -0.31, "RPBE": 1.15}}, "rise_of_the_top_from_the_clean_face_eV": {"rev-vdW-DF2": 0.17, "r²SCAN+rVV10": 0.23, "optB88-vdW": 0.14, "RPBE": 0.42, "range": "0.28 eV, 117% of their mean size (0.09 eV without RPBE)", "signs": "agree"}, "rates": {"about": "By transition-state theory, at kT/h over the highest in free energy of the top and the two sides, with no tunnelling, diffusion or count of equivalent paths. Where two fragments meet, a constant is per site, and is to be multiplied by both coverages. The adsorbate's atoms vibrate harmonically on a rigid slab, with imaginary modes and those under 50 cm⁻¹ raised to that, which understates the entropy of what is loosely bound. They leave out the layer's own vibrations and the entropy of its arrangements. The products apart have no energy here, so no rise to them is counted.", "°C": [200, 300, 400], "forward": {"rev-vdW-DF2_zero_point_change_to_the_top_eV": -0.02, "rev-vdW-DF2_prefactor_over_the_top_at_300_°C_per_s": "1.3e+12", "log10_rate_constant_per_s": {"rev-vdW-DF2": [5.5, 6.7, 7.5], "r²SCAN+rVV10": [4.1, 5.5, 6.5], "optB88-vdW": [4.9, 6.2, 7.1], "RPBE": [1.0, 3.0, 4.3], "range": [4.5, 3.7, 3.2], "range_without_RPBE": [1.4, 1.2, 1.0]}}, "from_the_gas": {"about": "Of an ideal gas that is trapped at every collision, and then either leaves or takes this step, on 15 sites a nm².", "collisions_per_site_and_s_at_10_Pa": [4900.0, 4500.0, 4100.0], "log10_chance_per_collision": {"rev-vdW-DF2": [-4.9, -4.8, -4.7], "r²SCAN+rVV10": [-6.5, -6.1, -5.8], "optB88-vdW": [-3.5, -3.6, -3.7], "RPBE": [-22.1, -19.0, -16.8], "range": [18.6, 15.4, 13.1], "range_without_RPBE": [3.0, 2.5, 2.1]}}}, "in_rev-vdW-DF2": {"apart": {"Si2Cl6*": "no bond to the slab", "Cl*": "Cl to 1 Si"}, "along_the_path": {"before": {"eV_against_the_top_on_the_structures_mesh": -0.59, "parting_Si2–Cl4_Å": 2.06, "bonded": "no bond to the slab"}, "top": {"eV_against_the_top_on_the_structures_mesh": 0.0, "parting_Si2–Cl4_Å": 2.16, "bonded": "Si to 1 Si"}, "after": {"eV_against_the_top_on_the_structures_mesh": -0.82, "parting_Si2–Cl4_Å": 3.12, "bonded": "Si to 1 Si; Cl to 1 Si"}}, "at_the_top": {"bonds_to_the_slab_Å": {"Si2–Si(l)": [2.74]}, "own_bonds_Å": {"Cl1–Si2": 2.16, "Si2–Cl3": 2.1, "Si2–Cl4": 2.16, "Si2–Si5": 2.35, "Si5–Cl6": 2.07, "Si5–Cl7": 2.05, "Si5–Cl8": 2.05}, "bader_charge_e": -0.35, "bader_charges_e": {"Cl1": -0.72, "Si2": 1.88, "Cl3": -0.71, "Cl4": -0.71, "Si5": 2.08, "Cl6": -0.75, "Cl7": -0.71, "Cl8": -0.72}, "work_function_eV": {"the_layer_alone": 4.92, "with_it": 5.31}, "wavenumbers_cm-1": "68i 21 22 25 44 47 61 77 99 113 118 129 157 178 184 219 226 285 374 446 450 538 557 569", "structure_Å": "Cl1 0.00 0.00 1.91; Si2 1.93 -0.48 2.76; Cl3 1.08 -1.55 4.37; Cl4 3.67 -1.75 2.65; Si5 2.68 1.46 3.87; Cl6 3.87 2.68 2.70; Cl7 3.80 0.90 5.48; Cl8 1.07 2.56 4.49; Si(l) 2.72 -0.25 0.15"}}, "notes": ["Si2Cl6* is taken as it lands from the gas, with no full bond from its Si to the slab. A form with one may be much lower, and may be the one in which it lands on another face.", "In RPBE the reactant lies above the free molecule at this structure, so barriers and rates from that state mean little there."], "run_times": ["a search for a fragment's layers with the learned potential PET-MAD (120 atoms): 3,167 s on 16 vCPUs (AMD EPYC).", "anneals by molecular dynamics, and relaxations with a learned potential, and not DFT (105 atoms): 94 s on one shared H100.", "relaxations with a learned potential, and not DFT (105 atoms): 2 s on one shared H100.", "rev-vdW-DF2 relaxation of a slab in our DFT code, 4 runs (105 atoms): 73 to 184 s each on 16 vCPUs (AMD EPYC).", "rev-vdW-DF2 single point on a slab in our DFT code, with a search for lower electronic states, 4 runs (105 to 113 atoms): 119 to 952 s each on 16 vCPUs (AMD EPYC, Intel Xeon).", "a search for a fragment's poses with the learned potential PET-MAD (113 atoms): 1,378 s on 16 vCPUs (Intel Xeon).", "a search for a step's saddles with the learned potential PET-MAD (113 atoms): 3,938 s on 16 vCPUs (Intel Xeon).", "rev-vdW-DF2 search for a saddle and its ends in our DFT code, with the learned potential PET-MAD choosing the steps (113 atoms): 2,106 s on 16 vCPUs (Intel Xeon).", "r²SCAN+rVV10 single point on a slab in our DFT code, with a search for lower electronic states, 2 runs (105 to 113 atoms): 539 to 595 s each on 16 vCPUs (Intel Xeon).", "optB88-vdW single point on a slab in our DFT code, with a search for lower electronic states, 2 runs (105 to 113 atoms): 81 to 215 s each on 16 vCPUs (AMD EPYC, Intel Xeon).", "RPBE single point on a slab in our DFT code, with a search for lower electronic states, 2 runs (105 to 113 atoms): 71 to 86 s each on 16 vCPUs (AMD EPYC, Intel Xeon).", "rev-vdW-DF2 force constants of an adsorbate by finite differences in our DFT code, 2 runs (113 atoms): 657 to 2,590 s each on 16 vCPUs (AMD EPYC, Intel Xeon)."]}